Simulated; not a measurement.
{"formula": "In2WO6", "space_group": "P2/c", "property": "orbital make-up of the electronic states", "method": {"name": "r²SCAN, with Löwdin's projections of the states", "program": "our DFT code", "known_error": "In our tests on 61 crystals, our DFT code and VASP agreed within 0.05 eV on a centre and 1 point on a share nine times in ten, but another choice of orbitals often changes a share by 10 to 60% of itself, and typically moves a centre by 0.1 eV, or by 0.3 for an early metal's d and 0.7 for a metal's p."}, "notes": ["Our DFT code projects the states on free atoms' orbitals, made orthogonal by Löwdin's method, and our own script averages over energy, so counts and shares are approximate.", "A shell's centre is the mean energy of the middle 80% of its filled states, over all its element's atoms, and its marks are the means around their 10% and 90% points. Its count includes its share of the bonds, so a formally empty shell has one too.", "What a shell has below the lowest energy that is counted, as in the 2s bands of N, O and F, is left out, so its count can be short.", "Energies are from the valence-band top, and states are counted down to −12 eV, or −17 for In 5s. A shell may have gaps between its marks, so its centre is a mean and needn't be a level. Weight in a distant band can pull a mark far out, and the centre too.", "The shares of the highest filled and the lowest empty state are means over any states that are degenerate with them. Those within 0.3 eV can differ, since a flatter band nearby can outweigh that state.", "The rest of the states lies in shells that aren't named, such as most elements' outer s, or in no orbital, as between the atoms. Most metals' empty p shells aren't projected on, so their neighbours' counts and shares take in part of that weight.", "These states are calculated without spin–orbit coupling, which would split In 5p and W 5d.", "The remaining notes are on the crystal's structure and ground state.", "The gap in r²SCAN is typically 20 to 30% too narrow, by our tests."], "values": {"filled_shells": {"In 5s": {"electrons_per_atom": 0.5, "centre_eV": -5.04, "lower_mark_eV": -6.2, "upper_mark_eV": -2.4}, "In 5p": {"electrons_per_atom": 0.7, "centre_eV": -3.53, "lower_mark_eV": -5.4, "upper_mark_eV": -1.4}, "W 5d": {"electrons_per_atom": 3.0, "centre_eV": -4.4, "lower_mark_eV": -5.8, "upper_mark_eV": -2.4}, "O 2p": {"electrons_per_atom": 4.9, "centre_eV": -2.5, "lower_mark_eV": -5.2, "upper_mark_eV": -0.6}}, "shares_within_0.3_eV_of_the_valence_band_top_percent": {"O 2p": 96, "In 5p": 1, "W 5d": 1, "the rest": 3}, "shares_within_0.3_eV_of_the_conduction_band_bottom_percent": {"W 5d": 56, "O 2p": 20, "In 5s": 17, "In 5p": 4, "the rest": 4}, "shares_of_the_highest_filled_state_percent": {"O 2p": 96, "W 5d": 1, "the rest": 3}, "shares_of_the_lowest_empty_state_percent": {"W 5d": 57, "O 2p": 18, "In 5s": 15, "In 5p": 6, "the rest": 5}}, "structure": {"cell": {"a": 7.364, "b": 5.119, "c": 11.677, "beta": 97.7}, "sites": [["In", "2e", 0, 0.2087, 0.25], ["In", "2f", 0.5, 0.2808, 0.25], ["In", "4g", 0.2677, 0.2646, 0.8952], ["W", "4g", 0.2352, 0.2301, 0.6036], ["O", "4g", 0.0018, 0.0914, 0.6172], ["O", "4g", 0.1634, 0.3892, 0.4677], ["O", "4g", 0.1919, 0.484, 0.7259], ["O", "4g", 0.2909, 0.0114, 0.2655], ["O", "4g", 0.3416, 0.0656, 0.0556], ["O", "4g", 0.4696, 0.4099, 0.6252]], "relaxed_in": "r²SCAN", "starting_structure": "a calculated one from the Alexandria database"}, "ground_state": {"method": "r²SCAN", "program": "our DFT code", "energy_above_hull_meV_per_atom": 22, "magnetic_order": "none"}, "notes_on_the_results": {"notes": ["The remaining notes are on the crystal's structure and ground state.", "The crystal lies 22 meV per atom above another structure of this formula, one built by analogy with a form of Fe₂WO₆, in space group Pbcn."]}, "run_times": {"this_property": ["Our DFT code, r²SCAN single point with density of states (36 atoms, 60 k-points, 440-point k-mesh for the density of states): 88 s on 16 vCPUs (AMD EPYC)."]}}